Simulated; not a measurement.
{"formula": "GaSnO(BO3)", "space_group": "Pnma", "property": "band gap under pressure", "method": {"name": "r²SCAN, from cells of slightly less and more volume with the shape and atoms relaxed, at 0 K", "program": "dft", "known_error": "In our tests of r²SCAN on nine mostly stiff crystals without moments, the gap's dE/d ln V was on average 1.0 eV from the measured one and its dE/dP 7 meV per GPa, though a soft crystal's error per GPa can be many times that."}, "notes": ["The slopes leave out spin–orbit coupling, which can change them.", "The remaining notes are on the crystal's structure and ground state.", "The gap in r²SCAN is typically 20 to 30% too narrow, by our tests."], "structure": {"cell": {"a": 7.317, "b": 5.842, "c": 7.918}, "sites": [["Ga", "4a", 0, 0, 0], ["Sn", "4c", 0.0953, 0.25, 0.3589], ["B", "4c", 0.278, 0.25, 0.7699], ["O", "4c", 0.1655, 0.25, 0.908], ["O", "4c", 0.4018, 0.25, 0.3738], ["O", "8d", 0.1637, 0.5456, 0.2001]], "relaxed_in": "r²SCAN", "starting_structure": "a guess, made by putting other elements into another crystal's structure, and relaxing or resizing it with learned potentials"}, "values": {"gap_slope_with_pressure_meV_per_GPa": -65.8, "gap_slope_with_log_volume_eV": 5.44, "least_direct_gap_slope_with_log_volume_eV": 6.24, "hydrostatic_bulk_modulus_GPa": 82.6}, "ground_state": {"method": "r²SCAN", "program": "dft", "energy_above_hull_meV_per_atom": 0, "band_gap_eV": 3.43, "band_gap_with_spin_orbit_eV": 3.41, "magnetic_order": "none"}, "notes_on_the_results": {"notes": ["With 2% less and more volume (steps of 0.02 in ln V), and the shape and atoms relaxed, the pressure changes by +1.74 and −1.56 GPa, which is a bulk modulus of 82.6 GPa. Each 1% of volume changes a by 0.58%, b by 0.11% and c by 0.32%.", "The r²SCAN gap changes by −111 meV when squeezed and by +107 meV when stretched, so dE/d ln V is 5.44 eV and dE/dP is −65.8 meV per GPa.", "The least direct gap changes by −130 meV when squeezed and by +120 meV when stretched, so its dE/d ln V is 6.24 eV and its dE/dP is −75.5 meV per GPa."]}, "run_times": {"this_property": ["r²SCAN relaxation in a fixed cell, 6 runs (28 atoms, 120 k-points): from 13 s (1 step) to 25 s (6 steps) on 16 vCPUs, summing to 2.0 min.", "r²SCAN single point with band energies, 3 runs (28 atoms, 36 k-points): from 10 s to 12 s (both of those: bands at 49 k-points) on 16 vCPUs (AMD EPYC), summing to 34 s.", "Together these used 42 vCPU-minutes."]}}